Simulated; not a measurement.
{"material": "amorphous Ta₅₁Cu₂₇N₂₂", "nominal_atomic_percent": {"Cu": 27.0, "N": 22.0, "Ta": 51.0}, "how_its_cells_were_made": "The learned potential PET-MAD-S 1.6 cooled 6 melts of about 100 atoms (starting temperature 3800 to 4300 K) at 84 to 95 K/ps, with its pressure corrected to DFT's, to 45% of their starting temperature, and then to 300 K in a few ps. VASP, in r²SCAN at one k-point, without spin, then relaxed each glass's atoms and volume at 0 K. Springs keep nitrogen atoms from pairing while a cell is hot, so a real melt might lose that nitrogen as gas. So fast a quench leaves more disorder than a real glass has, and the composition may really crystallise or unmix.", "cell": "Number 2 of 6. One cell's values scatter about the glass's.", "atoms_in_the_cell": {"Cu": 27, "N": 22, "Ta": 51}, "structure": {"method": "A learned potential's quench, relaxed in r²SCAN by VASP.", "cubic_cell_side_angstrom": 11.201, "positions_angstrom": {"Cu": [[2.13, 4.04, 5.41], [0.09, 7.69, 0.46], [7.81, 10.79, 7.32], [8.93, 3.38, 1.96], [3.59, 10.79, 11.09], [9.55, 9.48, 4.82], [4.23, 9.72, 8.87], [6.39, 6.65, 1.41], [0.42, 9.97, 6.03], [7.42, 8.89, 5.69], [7.02, 4.29, 0.96], [10.43, 10.86, 7.96], [10.12, 1.29, 0.82], [0.55, 8.32, 7.88], [2.69, 10.59, 6.54], [0.8, 2.88, 0.02], [6.54, 10.08, 10.95], [10.6, 6.34, 7.06], [0.67, 7.57, 5.45], [2.75, 8.35, 7.08], [8.75, 5.93, 1.12], [10.68, 4.45, 8.45], [4.43, 5.84, 2.54], [10.88, 9.39, 9.99], [9.69, 5.06, 3.45], [11.15, 1.0, 9.89], [0.82, 5.63, 3.88]], "N": [[11.18, 1.99, 6.88], [8.0, 1.54, 4.86], [7.55, 3.33, 7.39], [1.31, 9.21, 2.69], [7.33, 5.36, 5.71], [11.02, 1.78, 4.34], [8.39, 7.17, 9.25], [5.21, 5.1, 9.41], [4.88, 3.1, 6.55], [8.06, 1.88, 9.7], [4.65, 1.82, 2.93], [2.3, 0.25, 3.92], [4.3, 8.17, 5.29], [3.94, 6.12, 6.95], [7.38, 0.54, 2.32], [7.78, 7.42, 6.88], [2.23, 1.3, 8.86], [4.98, 5.44, 4.46], [2.83, 8.87, 0.45], [5.52, 2.06, 10.61], [0.7, 0.89, 1.71], [9.2, 8.47, 1.73]], "Ta": [[5.16, 8.78, 3.45], [5.45, 11.04, 1.86], [1.78, 10.59, 8.86], [6.44, 1.72, 6.43], [0.21, 10.92, 3.41], [4.19, 5.42, 11.18], [4.3, 0.43, 4.41], [3.41, 2.13, 10.29], [7.22, 10.86, 4.27], [7.77, 8.0, 3.11], [5.83, 6.83, 6.03], [6.61, 3.39, 9.26], [5.93, 0.57, 9.12], [4.93, 2.99, 1.25], [2.39, 4.23, 1.92], [1.21, 10.19, 0.81], [9.77, 0.88, 5.67], [2.71, 1.38, 2.04], [9.34, 2.25, 8.0], [10.77, 8.04, 2.95], [10.84, 3.93, 5.82], [4.46, 3.4, 4.61], [2.12, 7.9, 9.95], [4.48, 7.02, 8.75], [6.95, 6.0, 10.19], [8.28, 3.57, 5.39], [9.29, 8.55, 7.86], [6.73, 8.44, 8.5], [8.49, 8.35, 11.05], [8.75, 11.07, 9.93], [2.34, 7.43, 1.97], [1.42, 2.97, 8.05], [4.02, 4.25, 7.95], [1.62, 5.14, 10.24], [11.2, 5.3, 1.33], [3.19, 6.38, 4.83], [3.75, 1.46, 7.35], [6.86, 5.23, 3.6], [8.22, 5.42, 7.7], [8.95, 6.73, 5.24], [1.8, 5.87, 7.47], [2.6, 9.26, 4.34], [8.9, 10.46, 1.84], [9.37, 3.58, 10.54], [6.7, 2.28, 3.4], [4.76, 8.3, 0.35], [5.13, 9.86, 6.39], [7.36, 1.59, 0.52], [1.55, 1.49, 5.45], [10.29, 6.48, 9.77], [0.1, 2.73, 2.64]]}}, "density": {"method": "The volume that VASP's r²SCAN gave after the learned potential's quench.", "known_error": "Against 31 measured amorphous metals it was 3% high on average, and its root-mean-square error in a change was 9%.", "g_per_cm3": 13.3}, "resistivity": {"method": "Calculated by the Kubo–Greenwood formula, in r²SCAN without spin, by our plane-wave PAW DFT code, at 500 eV on a shifted 3×3×3 mesh. The formula's delta function is broadened to a half-width of 0.1 eV at 1/e of its height. The conductivity is averaged over the axes. The structure is VASP's relaxed one, with no thermal motion, so the temperature enters only by the Fermi function. Spin–orbit coupling, localisation beyond the cell, and a real sample's impurities, voids and surfaces are left out.", "known_error": "It narrowly missed our bar on 93 measured amorphous metals with under 40% of Mn, Fe and Co. It was about 10% low on average, and the root-mean-square error of the logarithm was 26% (32% among films), against 53% for one constant. By a split made afterwards, the 71 that are based on transition metals give 21% against 28%, with 83% of clearly different pairs in the right order, where our bar is 85%. All ten that measure over 300 µΩ cm came out at 0.4 to 0.7 of that. Only one of the 93 held nitrogen, and none was a boride or phosphide of an early transition metal.", "cautions": ["Some of these results are doubtful; see the notes after them."], "at_300_k_microohm_cm": 232.0, "at_other_broadenings_microohm_cm": {"0.05 eV": 274.0, "0.2 eV": 213.0, "0.4 eV": 203.0}, "notes_on_the_results": {"cautions": ["In this cell, the program found no broadening at which the conductivity is level at 300 K.", "The ten checked alloys that were calculated at over 200 µΩ cm came out at 0.5 to 1.4 of their measured values, and mostly too low."]}}, "density_of_states": {"method": "Our sums over the same levels, in r²SCAN without spin, by our plane-wave PAW DFT code, each broadened by exp(−x²/s²) with s = 0.15 eV, and counting both spins.", "known_error": "It wasn't checked against measurements. A measured Sommerfeld coefficient is larger than the bare one, by the electrons' coupling to vibrations and spins.", "at_the_fermi_level_per_ev_and_atom": 0.45}, "run_times": ["r²SCAN ground state and Kubo–Greenwood sums in our DFT code (100 atoms): 272 s on 16 vCPUs (AMD EPYC)."]}